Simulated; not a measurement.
{"step": "AlHI* → AlH* + I*", "face": "CoAl(110)", "about": "Part of a network of reactions for the thermal atomic layer deposition of CoAl on itself. The slab was cut from the crystal at rev-vdW-DF2's lattice (a = 2.839 Å), and is 6.2 Å thick, with its lowest 50% of atoms held and Al and Co outermost. It's the face that NiAl and RhAl have lowest in rev-vdW-DF2, and its surface energy is 5% above that of CoAl's own lowest, (210), at the middle of the film's range of chemical potentials. In rev-vdW-DF2's tests of this slab with Cl, CO and an adatom, a finer k-mesh than the energies' moved an energy of adsorption by up to 0.02 eV (0.8%), a wider cell (where the site was the same) by 0.006 eV (0.3%), and more held layers by 0.04 eV (1.9%), where the percentages are of those energies' mean size. The clean slab has no moment in rev-vdW-DF2, but r²SCAN+rVV10 has a magnetic state that is 41 meV an atom lower, which isn't used.", "method": "Plane-wave PAW DFT in our DFT code. rev-vdW-DF2 made the structures and vibrations, from starts that learned potentials proposed, and r²SCAN+rVV10, optB88-vdW and RPBE are single points on those structures. optB88-vdW is close kin to rev-vdW-DF2, so their agreement shows little, and RPBE has no dispersion, so it binds large fragments too weakly. A star marks what is adsorbed. Each fragment is alone in its cell on a clean face, where a film that grows is crowded and rough. Energies are electronic, with no zero-point energy unless they say so. The slab is Al32Co32, with its lowest 32 atoms held, in a cell of 0.91 nm² by 22.5 Å, with a dipole correction. Its k-mesh is 2×2 shifted for structures and 3×3 shifted for energies, which are extrapolated from a Gaussian smearing of 0.2 eV. Each energy had a search for lower electronic states. rev-vdW-DF2's also tested for a magnet, and the other methods have spin only where it found one. Wavenumbers are with the slab held still, so by the reduced mass the stretch of a bond to one of its atoms is too low, by up to about half where that atom is much the lighter. Reactants and products are each at their lowest found, and apart, from runs that aren't among those timed here. Atoms count as bonded within 1.22 times the sum of their covalent radii plus 0.1 Å, and hollows of different stacking aren't told apart.", "search": "The learned potential PET-MAD began 18 scans and 40 guesses with the bonds half made, and refined the lowest, which it also tried at 24 other places. Another learned potential climbed from 32 copies of the lowest tops. DFT tried 1 of the lowest paths, and a lower one may exist. Moves between sites and conformers are taken to be faster than the step. One calculator jumped between all these structures, which is the likely cause of any warning on its trajectory's energy.", "known_errors": ["Against 15 barriers of small molecules on Ru, Rh, Ir and NiAl, derived from measurements (three are those of functionals that match molecular beams, one of them RPBE), the mean absolute error was 0.41 eV (46% of the mean size) in rev-vdW-DF2, 0.50 (55%) in r²SCAN+rVV10, 0.35 (39%) in optB88-vdW and 0.16 (18%) in RPBE. On average rev-vdW-DF2 put the 7 from the gas 0.56 eV (77%) too low, the 5 splittings on the surface 0.29 eV (31%) too low and the 3 recombinations 0.28 eV (22%) too high. In rev-vdW-DF2, 29 differences between them of over 0.2 eV (0.87 on average) were 58% off, and 86% had the right sign. So rev-vdW-DF2 missed our pass mark (0.2 eV and 25%, with differences under 50% off and 85% right in sign). RPBE met it. Trends between faces are barely tested. No measured case had a halogen, a precursor or a large ligand, or was on Mo or a silicide.", "In all 26 whole reactions that were checked against tabulated enthalpies (of metal halides, carbonyls and RuO₄), all four methods put the way from the gaseous precursor to the film too far uphill, by a mean 1.6 to 1.9 eV a molecule (47% to 57% of the mean size). Their spread doesn't show this error, and how it's shared among the steps is unknown.", "A random 162 steps were searched again on PET-MAD alone, about three times as hard and from another seed. In rev-vdW-DF2 its top was over 0.1 eV lower (about 14% of a typical barrier) in 24, and that much higher in 11. Only 10 of the lower ones were converged saddles that lead to the products, and those were at most 0.5 eV lower.", "As a test of the program alone, VASP made r²SCAN+rVV10 single points on the same structures for 1099 steps of smaller fragments without spin. Its barriers differed from our DFT code's by a mean 0.004 eV (0.6% of their mean size), and by at most 0.03."], "outcome": "The top is a saddle that was converged on DFT's forces, with a negative curvature along its mode. DFT relaxations from its two sides gave the structures before and after it. Those could stop at 0.05 eV/Å, so either may be a shelf and no true minimum.", "top_above_the_reactants_eV": {"rev-vdW-DF2": 0.55, "r²SCAN+rVV10": 0.62, "optB88-vdW": 0.57, "RPBE": 0.81, "range": "0.26 eV, 41% of their mean size (0.07 eV without RPBE)"}, "reaction_energy_eV": {"rev-vdW-DF2": -0.07, "r²SCAN+rVV10": -0.05, "optB88-vdW": -0.05, "RPBE": 0.19, "range": "0.26 eV, of values near zero (0.02 eV without RPBE)", "signs": "differ, but only by RPBE's"}, "rates": {"about": "By transition-state theory, at kT/h over the highest in free energy of the top and the two sides, with no tunnelling, diffusion or count of equivalent paths. Where two fragments meet, a constant is per site, and is to be multiplied by both coverages. The adsorbate's atoms vibrate harmonically on a rigid slab, with imaginary modes and those under 50 cm⁻¹ raised to that, which understates the entropy of what is loosely bound.", "°C": [200, 300, 400], "forward": {"rev-vdW-DF2_zero_point_change_to_the_top_eV": -0.01, "rev-vdW-DF2_prefactor_over_the_top_at_300_°C_per_s": "1.7e+12", "log10_rate_constant_per_s": {"rev-vdW-DF2": [6.5, 7.5, 8.2], "r²SCAN+rVV10": [5.8, 6.9, 7.7], "optB88-vdW": [6.2, 7.3, 8.0], "RPBE": [3.7, 5.2, 6.2], "range": [2.8, 2.3, 2.0], "range_without_RPBE": [0.7, 0.6, 0.5]}}, "backward": {"rev-vdW-DF2_zero_point_change_to_the_top_eV": -0.01, "rev-vdW-DF2_prefactor_over_the_top_at_300_°C_per_s": "1.8e+12", "log10_rate_constant_per_s": {"rev-vdW-DF2": [5.7, 6.9, 7.7], "r²SCAN+rVV10": [5.2, 6.4, 7.3], "optB88-vdW": [5.7, 6.9, 7.7], "RPBE": [5.8, 6.9, 7.7], "range": [0.6, 0.5, 0.4], "range_without_RPBE": [0.5, 0.5, 0.4]}}}, "in_rev-vdW-DF2": {"apart": {"AlHI*": "Al to 2 Al and 2 Co; H to 1 Co", "AlH*": "Al to 2 Al and 2 Co", "I*": "I to 2 Al and 2 Co"}, "along_the_path": {"before": {"eV_against_the_top_on_the_structures_mesh": -0.56, "parting_Al1–I3_Å": 2.48, "bonded": "Al to 2 Al and 2 Co; H to 1 Co"}, "top": {"eV_against_the_top_on_the_structures_mesh": 0.0, "parting_Al1–I3_Å": 2.73, "bonded": "Al to 2 Al and 2 Co; H to 1 Co; I to 1 Al"}, "after": {"eV_against_the_top_on_the_structures_mesh": -0.48, "parting_Al1–I3_Å": 3.71, "bonded": "Al to 2 Al and 2 Co; H to 1 Co; I to 2 Al and 2 Co"}}, "at_the_top": {"bonds_to_the_slab_Å": {"Al1–Co(s)": [2.3, 2.37], "Al1–Al(s)": [2.63, 2.93], "H2–Co(s)": [1.54], "I3–Al(s)": [3.08]}, "own_bonds_Å": {"Al1–H2": 1.96, "Al1–I3": 2.73}, "bader_charge_e": 0.33, "bader_charges_e": {"Al1": 1.32, "H2": -0.41, "I3": -0.58}, "work_function_eV": {"clean": 5.0, "with_it": 4.66}, "d_band_centre_of_the_bonded_atoms_when_clean_eV": -0.72, "largest_move_of_a_slab_atom_Å": 0.22, "wavenumbers_cm-1": "41i 27 82 174 228 252 306 606 1703", "structure_Å": "Al1 0.00 0.00 1.71; H2 -1.14 -1.56 1.36; I3 1.77 -1.79 2.77; Al(s) -1.94 1.32 -0.03; Al(s) 1.45 -1.05 -0.21; Co(s) 0.56 1.27 -0.13; Co(s) -1.10 -1.06 -0.10"}}, "run_times": ["a search for a fragment's poses with the learned potential PET-MAD (67 atoms): 162 s on 16 vCPUs (AMD EPYC).", "a search for a step's saddles with the learned potential PET-MAD (67 atoms): 1,493 s on 16 vCPUs (Intel Xeon).", "rev-vdW-DF2 search for a saddle and its ends in our DFT code, with the learned potential PET-MAD choosing the steps (67 atoms): 543 s on 16 vCPUs (AMD EPYC).", "rev-vdW-DF2 relaxation of a slab in our DFT code (64 atoms): 17 s on 16 vCPUs (AMD EPYC).", "rev-vdW-DF2 single point on a slab in our DFT code, with a search for lower electronic states, 3 runs (64 to 67 atoms): 11 to 331 s each on 16 vCPUs (AMD EPYC).", "r²SCAN+rVV10 single point on a slab in our DFT code, with a search for lower electronic states, 2 runs (64 to 67 atoms): 62 to 102 s each on 16 vCPUs (AMD EPYC).", "optB88-vdW single point on a slab in our DFT code, with a search for lower electronic states, 2 runs (64 to 67 atoms): 23 to 31 s each on 16 vCPUs (AMD EPYC).", "RPBE single point on a slab in our DFT code, with a search for lower electronic states, 2 runs (64 to 67 atoms): 15 to 23 s each on 16 vCPUs (AMD EPYC).", "searches for saddles and their ends with a learned potential, and not DFT (67 atoms): 25 s on one shared H100.", "rev-vdW-DF2 force constants of an adsorbate by finite differences in our DFT code (67 atoms): 157 s on 16 vCPUs (AMD EPYC)."]}